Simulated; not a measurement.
{"material": "amorphous Si₈₃Sr₁₇ oxynitride with 67% N", "nominal_atomic_percent": {"N": 38.74, "O": 19.08, "Si": 35.01, "Sr": 7.17}, "how_its_cells_were_made": "The learned potential PET-MAD-S 1.6 cooled 6 melts of about 98 atoms (starting temperature 3400 to 4300 K) at 75 to 94 K/ps, with its pressure corrected to DFT's, to 45% of their starting temperature, and then to 300 K in a few ps. VASP, in r²SCAN+rVV10 without spin, then relaxed each glass's atoms and volume at 0 K. Springs kept the hot anions from pairing. So fast a quench leaves more disorder than a real glass has, and the composition may really crystallise or unmix.", "cell": "Number 1 of 6. One cell's values scatter about the glass's.", "atoms_in_the_cell": {"N": 38, "O": 18, "Si": 34, "Sr": 7}, "structure": {"method": "A learned potential's quench, last relaxed in r²SCAN+rVV10 by our DFT code.", "cubic_cell_side_angstrom": 10.662, "positions_angstrom": {"N": [[3.98, 4.57, 8.9], [9.6, 8.51, 4.59], [5.45, 5.93, 3.82], [1.59, 2.01, 5.61], [4.55, 3.99, 1.36], [0.02, 6.17, 2.34], [6.06, 3.41, 7.27], [1.26, 4.74, 4.71], [9.21, 5.75, 5.65], [3.04, 2.63, 3.29], [7.91, 7.41, 2.98], [6.49, 7.0, 9.25], [3.38, 10.6, 7.08], [7.02, 2.57, 1.55], [0.74, 0.11, 8.4], [0.18, 2.56, 3.52], [3.72, 4.83, 6.01], [5.34, 2.34, 9.85], [10.12, 8.62, 9.77], [6.01, 0.91, 7.53], [8.51, 6.84, 0.47], [9.49, 9.28, 1.68], [3.94, 7.86, 5.31], [7.72, 10.37, 3.39], [9.72, 3.33, 0.67], [2.92, 5.48, 2.53], [9.91, 0.38, 5.54], [5.32, 8.67, 3.01], [5.73, 6.5, 1.34], [7.51, 9.41, 10.19], [5.58, 8.84, 7.95], [1.41, 9.27, 5.86], [5.56, 6.14, 6.84], [1.58, 9.81, 0.44], [7.08, 4.5, 10.57], [0.76, 4.55, 7.29], [5.66, 10.09, 5.41], [0.61, 1.17, 1.23]], "O": [[1.74, 7.38, 3.98], [2.66, 2.03, 10.22], [9.98, 7.91, 7.16], [9.66, 3.12, 5.78], [1.98, 8.65, 8.59], [4.74, 8.87, 10.5], [3.08, 2.43, 7.85], [2.0, 6.73, 6.59], [0.72, 10.08, 3.31], [7.6, 7.81, 6.46], [8.27, 4.87, 2.34], [1.54, 3.6, 1.34], [4.3, 1.97, 5.62], [3.47, 0.65, 1.58], [6.89, 1.85, 5.11], [5.38, 1.06, 3.27], [3.39, 10.29, 3.94], [8.1, 1.99, 8.84]], "Si": [[2.98, 1.54, 6.51], [1.83, 9.88, 7.42], [2.06, 5.1, 6.33], [4.64, 6.23, 5.35], [4.83, 4.63, 7.42], [0.16, 2.74, 1.77], [8.17, 3.71, 1.1], [3.78, 1.05, 3.16], [8.86, 8.59, 0.18], [5.1, 10.21, 7.05], [2.16, 0.83, 0.58], [1.69, 3.02, 4.25], [5.78, 2.05, 6.29], [10.49, 1.83, 5.11], [4.61, 9.19, 4.41], [6.23, 7.3, 2.84], [0.08, 9.76, 4.85], [9.16, 7.43, 5.88], [6.54, 2.19, 8.58], [9.05, 6.33, 2.09], [2.23, 7.87, 5.44], [10.37, 4.61, 5.93], [3.76, 2.89, 9.26], [4.68, 5.48, 2.27], [6.46, 7.38, 7.53], [0.27, 10.2, 1.73], [2.98, 3.8, 2.0], [0.83, 9.48, 9.55], [6.57, 0.41, 4.29], [5.92, 3.32, 0.52], [8.62, 8.98, 3.24], [6.94, 6.17, 0.04], [1.33, 5.95, 3.27], [6.1, 8.7, 9.64]], "Sr": [[6.44, 0.21, 1.21], [3.25, 8.46, 1.72], [8.82, 10.1, 7.79], [7.53, 4.22, 4.53], [10.53, 2.47, 9.0], [10.14, 6.36, 8.86], [3.71, 7.06, 8.93]]}}, "density": {"method": "The volume that VASP's r²SCAN+rVV10 gave after the learned potential's quench.", "known_error": "It was 4% from the measured density (root mean square) in 45 oxide glasses and dense films.", "g_per_cm3": 3.27}, "thermal_conductivity": {"method": "Calculated by the harmonic theory of Allen and Feldman, in r²SCAN+rVV10 without spin, by our plane-wave PAW DFT code. That relaxed the cell's atoms again at its volume, to 0.003 eV/Å, and found its force constants by perturbation theory, at 500 eV and Γ. They were interpolated to 4×4×4 wavevectors, with the long-ranged forces of the Born charges. A mode's diffusivity sums its couplings to the others by the heat flux, and we gave that sum's delta function a Gaussian's standard deviation of 1.7 meV, which is four spacings of the lower half of the modes. The modes have Bose–Einstein statistics, and the structure is frozen at every temperature. Anharmonicity, the long free paths of sound waves, any electrons' heat and a film's interfaces are left out.", "known_error": "It usually reads low, and it failed its check on films. For about 55 bulk oxide glasses at room temperature, it gave a median 0.8 of the measured value, and 0.65 to 1.1 for eight in ten. About a quarter of those were measured as diffusivities, which we multiplied by our own heat capacities. For 19 oxide and nitride films the median was 0.8 too, but that range was 0.5 to 1.6, and it predicted the changes between one laboratory's films no better than assuming none. In–Zn and In–Ga–Zn oxides read 0.45 to 0.75, and no oxide of Hf or Zr could be checked. Other temperatures are nearly unchecked, and the cold values can be much lower still, as Si₃N₄'s was at 100 K.", "at_300_k_w_per_m_k": 0.947, "along_x_y_and_z_at_300_k_w_per_m_k": [0.94, 0.973, 0.927], "by_temperature_w_per_m_k": {"100 K": 0.369, "150 K": 0.577, "200 K": 0.737, "250 K": 0.856, "300 K": 0.947, "400 K": 1.07, "500 K": 1.15, "600 K": 1.2}}, "dielectric_response": {"method": "Perturbation theory in r²SCAN+rVV10 by our DFT code, on a shifted 2×2×2 mesh, with the ions' part from the harmonic modes at Γ. One soft mode can dominate that part in a cell.", "known_error": "These weren't themselves checked against measurements. In 356 oxide cells both constants were a median 2% above those of a method in VASP, whose static constant erred by about 25% against measured oxides. That one was 1.6 to 1.8 times too high for five of nine films with much La or Zr, and only 0.4 to 0.6 of the four highest measured constants, those of Nb₂O₅, SrTa₂O₆, LaLuO₃ and a bismuth borate.", "electronic_dielectric_constant": 3.55, "static_dielectric_constant": 8.94, "mean_born_charges_e": {"N": -2.34, "O": -1.98, "Si": 3.14, "Sr": 2.55}}, "run_times": ["r²SCAN+rVV10 relaxation, perturbation theory with a field and Allen–Feldman sums in our DFT code (97 atoms): 444 s on 16 vCPUs (AMD EPYC)."]}